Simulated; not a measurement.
{"formula": "Na8CeO6", "space_group": "R-3", "property": "relaxed structure and formation energy", "method": {"name": "r²SCAN", "program": "dft", "known_error": "On oxides and halides in our tests, it missed measured formation enthalpies by 0.07 eV per atom and volumes by 1% on average. Its competing phases and elements may have used any of our builds. Put on one zero, their energies agreed within 0.13 meV per atom in nine of ten, but about one magnetic run in fifty ended in another state."}, "notes": ["A learned potential took the relaxation's first steps, and DFT finished it. No distortion of lower symmetry was looked for, except any that an order of spins or orbitals brings, so the crystal may be unstable against one.", "The hull is built from a list of measured and predicted phases of these elements, in the same method. Most of those were relaxed by a learned potential and then loosely by DFT, which in a few left the potential's cell as it was.", "A label such as Na1 counts that element's sites, in the structure's order.", "The formation energy is relative to bcc Na, fcc Ce and O₂ molecules.", "Our list of phases has no other structure of this formula, so none was compared.", "The gap in r²SCAN is typically 20 to 30% too narrow, by our tests."], "values": {"formation_energy_eV_per_atom": -1.877, "energy_above_hull_meV_per_atom": 6, "cohesive_energy_eV_per_atom": 3.85, "band_gap_eV": 2.71, "gap_is_direct": true, "least_direct_gap_eV": 2.71, "density_g_per_cm3": 3.41, "volume_Å3_per_atom": 13.65, "magnetic_order": "none", "dimensions_of_bonding": 3, "is_polar": false, "nearest_neighbours_Å": {"Na–O": 2.26, "Ce–O": 2.31}, "neighbours": {"Na1": "6 O (3 at 2.49 and 3 at 2.74 Å) [NaO₆ octahedron, uneven bonds, angles 77 to 99°]", "Na2": "4 O at 2.26 to 2.42 Å [NaO₄, with angles of 92 to 124°]", "Ce": "6 O at 2.31 Å [CeO₆ octahedron]", "O": "6 Na at 2.26 to 2.74 Å and 1 Ce at 2.31 Å"}, "shortest_distances_of_other_pairs_Å": {"Na–Na": 2.71, "Na–Ce": 3.14}, "lowest_mixture_of_other_formulas": [{"formula": "Na2O", "space_group": "Fm-3m", "share_of_atoms": 0.6, "formation_energy_eV_per_atom": -1.356, "structure_is_from": "the Materials Project"}, {"formula": "Na2CeO3", "space_group": "C2/c", "share_of_atoms": 0.4, "formation_energy_eV_per_atom": -2.673, "structure_is_from": "the Materials Project"}], "energy_above_that_mixture_meV_per_atom": 6}, "structure": {"cell": {"a": 6.374, "c": 17.459}, "sites": [["Na", "6c", 0, 0, 0.3417], ["Na", "18f", 0.0204, 0.3802, 0.8817], ["Ce", "3a", 0, 0, 0], ["O", "18f", 0.0131, 0.303, 0.0763]], "relaxed_in": "r²SCAN", "before_relaxation": {"source": "a guess, made by putting other elements into another crystal's structure, and relaxing or resizing it with learned potentials", "space_group": "R-3", "cell": {"a": 6.321, "c": 17.646}, "sites": [["Na", "6c", 0, 0, 0.3427], ["Na", "18f", 0.0219, 0.381, 0.881], ["Ce", "3a", 0, 0, 0], ["O", "18f", 0.0141, 0.3039, 0.0764]]}}, "notes_on_the_results": {"notes": ["Through its 6 O, Na1 shares edges with 9 Na and 3 Ce, and corners with 12 Na (Na–O–Na 117 to 162°). Through its 4 O, Na2 shares edges with 5 Na and 1 Ce, and corners with 10 Na (Na–O–Na 94 to 162°) and 2 Ce. Through its 6 O, Ce shares edges with 12 Na, and corners with 12 Na.", "The relaxed crystal is itself among the listed phases, one built by analogy with a form of Li₈CeO₆.", "No moments survive from a start with parallel spins.", "The band gap is direct, at a point near k = (0.63, −0.29, 0.07). The conduction bands are as low at the zone-boundary point k = (0.5, 0, 0.5), to within 0.01 eV. Here k is in the reciprocal axes of the conventional cell."]}, "run_times": {"relaxation_and_ground_state": ["The learned potential PET-MAD, first guess at the structure, which DFT may not use (15 atoms): 11 s on 4 vCPUs (AMD EPYC).", "r²SCAN single point, 2 runs (15 atoms): 18 s (4×4×4 k-mesh, spin-polarised) and 24 s (6×6×6 k-mesh) on 4 vCPUs (Intel Xeon).", "r²SCAN relaxation (15 atoms, 4×4×4 k-mesh, 5 steps): 11 s on 16 vCPUs (Intel Xeon).", "r²SCAN single point with band energies (15 atoms, 4×4×4 k-mesh, bands at 69 k-points): 5 s on 16 vCPUs (AMD EPYC).", "r²SCAN single point with band energies (15 atoms, 4×4×4 k-mesh, bands at 39 k-points): 23 s on 4 vCPUs (Intel Xeon).", "Together these used 9.3 vCPU-minutes."]}}